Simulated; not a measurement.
{"formula": "Li5Pd6Ge", "space_group": "Cmmm", "property": "plasma frequency and Fermi velocity", "method": {"name": "r²SCAN", "program": "The DFT code and BoltzTraP2 26.3.1", "known_error": "In our tests on 28 metals, its plasma frequencies missed the measured ones by 13% in the median and were mostly too high, most of all in the magnets Fe and FeSn, at 1.7 and 2.6 times the measured."}, "notes": ["BoltzTraP2 interpolated the bands from 605 irreducible k-points. The sums over the Fermi surface are at 300 K, without spin–orbit coupling. The plasma frequency is Drude's, unscreened. All electrons are taken to have one mean free path λ, which isn't calculated. Correlations that make electrons heavier are left out."], "structure": {"cell": {"a": 4.226, "b": 12.587, "c": 5.911}, "sites": [["Li", "2a", 0, 0, 0], ["Li", "4i", 0, 0.3347, 0], ["Li", "4j", 0, 0.3293, 0.5], ["Pd", "4l", 0, 0.5, 0.2542], ["Pd", "8n", 0, 0.1646, 0.2485], ["Ge", "2d", 0, 0, 0.5]], "relaxed_in": "r²SCAN", "starting_structure": "a calculated one from the Open Quantum Materials Database"}, "values": {"plasma_frequency_eV": 4.96, "rms_fermi_velocity_1e5_m_per_s": 7.73, "resistivity_times_mean_free_path_1e-16_ohm_m2": 16.5, "lowest_plasma_frequency_eV": 4.64, "highest_plasma_frequency_eV": 5.33, "resistivity_times_mean_free_path_along_best_axis_1e-16_ohm_m2": 14.9, "resistivity_times_mean_free_path_along_worst_axis_1e-16_ohm_m2": 17.6}, "ground_state": {"method": "r²SCAN", "program": "dft", "energy_above_hull_meV_per_atom": 0, "magnetic_order": "none"}, "notes_on_the_results": {"notes": ["The plasma frequency is 5.33 eV along a, 4.87 along b and 4.64 along c, with a root mean square of 4.96. On their own k-mesh, these sums have 0.21 states per eV and atom at the Fermi level.", "The resistivity times λ is 14.9 × 10⁻¹⁶ Ω m² along a, 17.1 along c and 17.6 along b, with a harmonic mean of 16.5."]}, "run_times": {"this_property": ["r²SCAN single point with band energies, 5 runs (12 atoms, 320 k-points): from 13 s (bands at 99 k-points) to 31 s (bands at 320 k-points) on 16 vCPUs (Intel Xeon), summing to 1.9 min.", "BoltzTraP2, band interpolation and Boltzmann transport, 3 runs (12 atoms, 5 bands): from 11 s (228 irreducible k-points) to 24 s (99 irreducible k-points) on 4 vCPUs (AMD EPYC), summing to 46 s.", "Together these used 33 vCPU-minutes."]}}